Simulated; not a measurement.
{"formula": "Sr2BiFeO6", "space_group": "I4/m", "property": "relaxed structure and formation energy", "method": {"name": "r²SCAN+U (U = 2.5 eV on Fe)", "program": "dft", "known_error": "On oxides and halides with a U in our tests, it missed measured formation enthalpies by 0.03 eV per atom and volumes by 1% on average. Its competing phases and elements may have used one too. Put on one zero, their energies agreed within 0.13 meV per atom in nine of ten, but about one magnetic run in fifty ended in another state."}, "notes": ["A learned potential took the relaxation's first steps, and DFT finished it. No distortion of lower symmetry was looked for, except any that an order of spins or orbitals brings, so the crystal may be unstable against one.", "The values with spin–orbit coupling rest on a further run, with no atom moved and the spins started along c. All the others leave it out. In our tests on four compounds of Pb, formation energies lay 0.12 eV per atom below measured enthalpies on average without the coupling, and 0.03 below with it.", "The hull is built from a list of measured and predicted phases of these elements, in the same method. Most of those were relaxed by a learned potential and then loosely by DFT, which in a few left the potential's cell as it was.", "The energies of the metals with a U, and of O₂, F₂ and Cl₂, each have a shift that is fitted to measured formation enthalpies.", "A label such as O1 counts that element's sites, in the structure's order.", "The formation energy is relative to fcc Sr (ferromagnetic in r²SCAN, unlike the real metal; the moments lower that metal by about 8 meV per Sr atom), rhombohedral Bi, Fe's fitted energy and O₂'s fitted energy.", "Its gap is called direct or indirect in the zone of the magnetic cell, which is twice as large as the crystal's primitive cell and folds its bands.", "In our tests on oxides, the gap in r²SCAN with a U missed measured ones by 0.5 eV on average, and was about as often too wide as too narrow.", "r²SCAN+U can choose the wrong magnetic order, or give one to a crystal that really has none."], "caution": "Some of these results are doubtful; see the notes after them.", "values": {"formation_energy_eV_per_atom": -2.18, "energy_above_hull_meV_per_atom": 6, "band_gap_eV": 1.08, "gap_is_direct": false, "least_direct_gap_eV": 1.11, "density_g_per_cm3": 6.73, "volume_Å3_per_atom": 13.23, "magnetic_order": "antiferromagnetic", "kind_of_order_is_decided_in_this_method": true, "net_moment_μB_per_formula_unit": 0.0, "formation_energy_with_spin_orbit_eV_per_atom": -2.133, "band_gap_with_spin_orbit_eV": 1.09, "dimensions_of_bonding": 3, "is_polar": false, "nearest_neighbours_Å": {"Fe–O": 2.0, "Bi–O": 2.09, "Sr–O": 2.6}, "neighbours": {"Sr": "12 O (4 at 2.60, 4 at 2.84 and 4 at 3.18 Å) [distorted SrO₁₂ cuboctahedron]", "Bi": "6 O (4 at 2.09 and 2 at 2.10 Å) [BiO₆ octahedron]", "Fe": "6 O (4 at 2.00 and 2 at 2.01 Å) [FeO₆ octahedron]", "O1": "1 Fe at 2.01 Å, 1 Bi at 2.10 Å (Fe–O–Bi 180°) and 4 Sr at 2.84 Å", "O2": "1 Fe at 2.00 Å, 1 Bi at 2.09 Å (Fe–O–Bi 157°) and 4 Sr (2 at 2.60 and 2 at 3.18 Å)"}, "shortest_distances_of_other_pairs_Å": {"Sr–Bi": 3.5, "Sr–Fe": 3.5}, "lowest_mixture_of_other_formulas": [{"formula": "Sr2Bi2O7", "space_group": "Imma", "share_of_atoms": 0.55, "formation_energy_eV_per_atom": -1.969, "structure_is_by_analogy": true}, {"formula": "Sr2Fe2O5", "space_group": "Ima2", "share_of_atoms": 0.45, "formation_energy_eV_per_atom": -2.415}], "energy_above_that_mixture_meV_per_atom": -10}, "structure": {"cell": {"a": 5.676, "c": 8.215}, "sites": [["Sr", "4d", 0, 0.5, 0.25], ["Bi", "2a", 0, 0, 0], ["Fe", "2b", 0, 0, 0.5], ["O", "4e", 0, 0, 0.255], ["O", "8h", 0.2039, 0.3076, 0]], "relaxed_in": "r²SCAN+U (U = 2.5 eV on Fe)", "before_relaxation": {"source": "a calculated one from the Alexandria database", "space_group": "I4/m", "cell": {"a": 5.736, "c": 8.36}, "sites": [["Sr", "4d", 0, 0.5, 0.25], ["Bi", "2a", 0, 0, 0], ["Fe", "2b", 0, 0, 0.5], ["O", "4e", 0, 0, 0.2553], ["O", "8h", 0.199, 0.3142, 0]]}}, "notes_on_the_results": {"notes": ["Through its 12 O, Sr shares faces with 6 Sr, 4 Bi and 4 Fe, and corners with 12 Sr. Through its 6 O, Bi shares faces with 8 Sr, and corners with 6 Fe. Through its 6 O, Fe shares faces with 8 Sr, and corners with 6 Bi.", "The crystal lies 6 meV per atom above another structure of this formula, one from Alexandria in space group P2_1/c. That structure has a formation energy of −2.186 eV per atom and 13.3 Å³ per atom, and is listed with 20 atoms in its primitive cell. On its own mesh of k-points, that structure's gap is 1.1 eV in r²SCAN+U (a full calculation may find another magnetic order, and a gap that differs by about 1 eV).", "In rougher runs, whose k-points may differ, another magnetic order lies only 2.7 meV per Fe above the one that is given, and has a gap in r²SCAN+U that is about 0.4 eV wider.", "Occupations of the d shells' natural orbitals, out of 1 for each spin, with U = 2.5 eV on Fe: Fe, majority 1.00 × 3, 0.98, 0.97 and minority 0.26, 0.25, 0.11, 0.10 × 2."]}, "run_times": {"relaxation_and_ground_state": ["The learned potential PET-OMat, first guess at the structure, which DFT may not use (10 atoms): 12 s on 4 vCPUs (AMD EPYC).", "r²SCAN+U single point, 8 runs (spin-polarised): from 9 s (10 atoms, 4×4×4 k-mesh) to 20 s (20 atoms, 64 k-points, light settings) on 4 vCPUs (AMD EPYC), summing to 1.8 min.", "r²SCAN+U single point, 5 runs (spin-polarised): from 10 s (20 atoms, 64 k-points, light settings) to 14 s (40 atoms, 32 k-points, light settings) on 16 vCPUs (AMD EPYC), summing to 57 s.", "r²SCAN+U search for the lowest filling of the orbitals (10 atoms, 16 k-points, spin-polarised, light settings): 6 s on 4 vCPUs (AMD EPYC).", "r²SCAN+U relaxation, 2 runs (spin-polarised, 5 steps): 13 s (10 atoms, 5×5×5 k-mesh) and 14 s (20 atoms, 36 k-points) on 16 vCPUs (AMD EPYC).", "r²SCAN+U single point (10 atoms, 5×5×5 k-mesh, light settings): 8 s on 4 vCPUs (AMD EPYC).", "r²SCAN+U single point with band energies, 2 runs (20 atoms, 150 k-points, spin-polarised): 11 s (bands at 12 k-points) and 17 s (bands at 53 k-points) on 16 vCPUs (AMD EPYC).", "r²SCAN+U single point with band energies (20 atoms, 36 k-points, bands at 9 k-points, spin-polarised): 20 s on 4 vCPUs (AMD EPYC).", "r²SCAN+U+SOC single point with band energies (20 atoms, 36 k-points, bands at 9 k-points): 64 s on 16 vCPUs (AMD EPYC).", "Together these used 57 vCPU-minutes."]}}